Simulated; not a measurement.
{"formula": "K3Ce(PO4)2", "space_group": "P2_1/m", "property": "relaxed structure and formation energy", "method": {"name": "r²SCAN+U (U = 1 eV on Ce)", "program": "dft", "known_error": "On oxides and halides of Ce and uranium in our tests, it missed measured formation enthalpies by 0.04 eV per atom on average."}, "notes": ["A learned potential took the relaxation's first steps, and DFT finished it. No distortion of lower symmetry was looked for, except any that an order of spins or orbitals brings, so the crystal may be unstable against one.", "The hull is built from a list of measured and predicted phases of these elements, in the same method. Most of those were relaxed by a learned potential and then loosely by DFT, which in a few left the potential's cell as it was.", "The energies of the metals with a U, and of O₂, F₂ and Cl₂, each have a shift that is fitted to measured formation enthalpies.", "A label such as K1 counts that element's sites, in the structure's order.", "The formation energy is relative to bcc K, Ce's fitted energy, black P (measured enthalpies usually start from red P or else from white P, which lies higher) and O₂'s fitted energy.", "Our list of phases has no other structure of this formula, so none was compared.", "The electrons with a U may settle in several states, and this is the lowest that a search found in this cell. The moment on Ce is the spin alone, without the orbital moment, which opposes the spin and is usually larger.", "In our tests on UO₂, CeO₂ and CeF₃, the gap in r²SCAN+U was about 1 to 3 eV too narrow (against the measured gaps in Chen and Kaltsoyannis, J. Phys. Chem. C 126, 11426, 2022; Lukens et al., Chemical Science, 2023; and Itoh et al., Journal of Luminescence, 2009).", "r²SCAN+U can choose the wrong magnetic order, or give one to a crystal that really has none."], "caution": "Some of these results are doubtful; see the notes after them.", "values": {"formation_energy_eV_per_atom": -2.905, "energy_above_hull_meV_per_atom": 0, "band_gap_eV": 2.1, "gap_is_direct": false, "least_direct_gap_eV": 2.13, "density_g_per_cm3": 3.66, "volume_Å3_per_atom": 14.5, "magnetic_order": "ferromagnetic", "kind_of_order_is_decided_in_this_method": false, "net_moment_μB_per_formula_unit": 1.0, "dimensions_of_bonding": 3, "is_polar": false, "nearest_neighbours_Å": {"P–O": 1.52, "Ce–O": 2.37, "K–O": 2.67}, "neighbours": {"K1": "9 O at 2.70 to 2.99 Å", "K2": "10 O at 2.68 to 3.18 Å [3 more O at 3.80 Å]", "K3": "11 O at 2.67 to 3.15 Å", "Ce": "7 O at 2.37 to 2.57 Å [2 more O at 3.19 Å]", "P1 and P2": "4 O at 1.52 to 1.55 Å", "O1, O3, O5 and O6": "1 P at 1.55 Å, 1 Ce at 2.37 to 2.57 Å and 4 K at 2.70 to 3.18 Å", "O2": "1 P at 1.54 Å, 1 Ce at 2.56 Å and 1 K at 2.67 Å", "O4": "1 P at 1.52 Å and 5 K at 2.68 to 3.00 Å"}, "shortest_distances_of_other_pairs_Å": {"K–P": 3.23, "K–K": 3.44, "K–Ce": 3.76}, "lowest_mixture_of_other_formulas": [{"formula": "K3PO4", "space_group": "Pnma", "share_of_atoms": 0.571, "formation_energy_eV_per_atom": -2.467, "structure_is_from": "the Materials Project"}, {"formula": "CePO4", "space_group": "P2_1/c", "share_of_atoms": 0.429, "formation_energy_eV_per_atom": -3.373, "structure_is_from": "the Materials Project"}], "energy_above_that_mixture_meV_per_atom": -49}, "measured": ["Measured at an unlisted temperature: a = 7.496 Å, b = 5.656 Å, c = 9.621 Å and β = 90.60° (Comptes Rendus Hebdomadaires des Seances de l'Academie des Sciences, Serie 2 307, 1177, 1988; COD 1539457). The relaxed volume is 0.5% smaller. In the measured cell, the relaxed fractional coordinates put every atom within 0.04 Å of its measured place.", "Measured: volume 14.57 Å³/atom (diffraction)."], "structure": {"cell": {"a": 7.457, "b": 5.662, "c": 9.615, "beta": 90.85}, "sites": [["K", "2e", 0.0089, 0.25, 0.1907], ["K", "2e", 0.3, 0.25, 0.9165], ["K", "2e", 0.8615, 0.25, 0.5939], ["Ce", "2e", 0.5086, 0.25, 0.2912], ["P", "2e", 0.3006, 0.25, 0.5743], ["P", "2e", 0.7382, 0.25, 0.9145], ["O", "2e", 0.2148, 0.25, 0.4268], ["O", "2e", 0.5059, 0.25, 0.5572], ["O", "2e", 0.6809, 0.25, 0.0687], ["O", "2e", 0.9415, 0.25, 0.901], ["O", "4f", 0.2423, 0.0271, 0.6546], ["O", "4f", 0.3414, 0.5275, 0.1578]], "relaxed_in": "r²SCAN+U (U = 1 eV on Ce)", "before_relaxation": {"source": "a measured one from the Crystallography Open Database", "space_group": "P2_1/m", "cell": {"a": 7.496, "b": 5.656, "c": 9.621, "beta": 90.6}, "sites": [["K", "2e", 0.0082, 0.25, 0.1915], ["K", "2e", 0.2961, 0.25, 0.9168], ["K", "2e", 0.861, 0.25, 0.5946], ["Ce", "2e", 0.5084, 0.25, 0.2918], ["P", "2e", 0.2998, 0.25, 0.5741], ["P", "2e", 0.7358, 0.25, 0.9144], ["O", "2e", 0.2153, 0.25, 0.4256], ["O", "2e", 0.5029, 0.25, 0.5576], ["O", "2e", 0.6818, 0.25, 0.0685], ["O", "2e", 0.9369, 0.25, 0.9003], ["O", "4f", 0.2418, 0.0284, 0.6542], ["O", "4f", 0.3425, 0.5268, 0.1573]]}}, "notes_on_the_results": {"notes": ["The lowest orders that were compared lie within 1 meV per magnetic atom of each other, so in this method the crystal would order only below about 10 K, if at all, unless other pairs of spins couple more strongly.", "Through its 7 O, Ce shares an edge with 1 P, and corners with 5 P. Through its 4 O, P1 shares an edge with 1 Ce, and corners with 2 Ce. Through its 4 O, P2 shares corners with 3 Ce. That count leaves out K.", "The relaxed crystal is itself among the listed phases, one from the Materials Project, and the Materials Project or the COD lists a sample in its space group.", "The magnetic order is undecided, since the lowest states are too close to rank with confidence.", "Occupations of the f shells' natural orbitals, out of 1 for each spin, with U = 1 eV on Ce: Ce, majority 1.00, 0.03 × 2, 0.02, 0.01 × 3 and minority 0.02 × 2, 0.01 × 4, 0.00.", "The band gap is indirect, from the zone-boundary point k = (0, 0.5, 0) to the zone-boundary point k = (0.5, 0, 0). Both edges of the gap belong to the majority spin. The least direct gap within one spin lies at the zone-boundary point k = (0.5, 0, 0). Here k is in the reciprocal axes of the conventional cell."]}, "run_times": {"relaxation_and_ground_state": ["The learned potential PET-MAD, first guess at the structure, which DFT may not use (28 atoms): 14 s on 4 vCPUs (AMD EPYC).", "r²SCAN+U single point, 17 runs (spin-polarised): from 14 s (28 atoms, 24 k-points, light settings) to 2.3 min (28 atoms, 90 k-points) on 16 vCPUs (AMD EPYC), summing to 11 min.", "r²SCAN+U single point, 3 runs (28 atoms, light settings): from 21 s (24 k-points) to 34 s (18 k-points, spin-polarised) on 4 vCPUs (AMD EPYC), summing to 85 s.", "r²SCAN+U search for the lowest filling of the orbitals, 2 runs (28 atoms, 8 k-points, spin-polarised, light settings): 29 s to 2.6 min each on 4 vCPUs (AMD EPYC).", "r²SCAN+U relaxation (28 atoms, 24 k-points, spin-polarised, 8 steps): 2.2 min on 16 vCPUs (AMD EPYC).", "r²SCAN+U single point with band energies, 2 runs (28 atoms, 90 k-points, spin-polarised): 70 s (bands at 44 k-points) and 71 s (bands at 74 k-points) on 16 vCPUs (AMD EPYC).", "Together these used 4.5 vCPU-hours."]}}